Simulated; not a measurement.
{"formula": "LiZnSb", "space_group": "F-43m", "property": "spin–orbit splittings at the band edges", "method": {"name": "r²SCAN with spin–orbit coupling", "program": "dft", "known_error": "In our tests on 11 semiconductors with no atom heavier than tellurium, r²SCAN's split-off energies were typically 5% under the measured ones (in Carrier and Wei, arXiv:cond-mat/0403409), while its gaps are usually too narrow, and its spin splittings have had only one test against measurement (Sakano et al., arXiv:1205.3005)."}, "notes": ["The bands, and so the gap, were made self-consistent with spin–orbit coupling, with no atom moved.", "The remaining notes are on the crystal's structure and ground state.", "The gap in r²SCAN is typically 20 to 30% too narrow, by our tests.", "With spin–orbit coupling a gap in r²SCAN is usually too narrow, so it needn't be nearer the real one than the gap without."], "caution": "The crystal's structure or ground state is in some doubt; see the notes after the results.", "values": {"r²SCAN_gap_without_the_coupling_eV": 1.23, "r²SCAN_gap_with_the_coupling_eV": 1.02, "valence_top_at": "Γ", "conduction_bottom_at": "X", "valence_split_off_energy_eV": 0.68, "valence_spin_splitting_meV": 0, "conduction_spin_splitting_meV": 0, "conduction_spin_splitting_coefficient_α_eV_Å": "under 0.05"}, "structure": {"cell": {"a": 6.344}, "sites": [["Li", "4a", 0, 0, 0], ["Zn", "4b", 0.5, 0.5, 0.5], ["Sb", "4c", 0.25, 0.25, 0.25]], "relaxed_in": "r²SCAN", "starting_structure": "a calculated one from the Materials Cloud three-dimensional crystals database, as copied in the data set Massive Atomic Diversity"}, "ground_state": {"method": "r²SCAN", "program": "dft", "energy_above_hull_meV_per_atom": 10, "magnetic_order": "none"}, "notes_on_the_results": {"notes": ["Without the coupling, the valence edge at Γ is a threefold level. With it, the edge there is fourfold, counting spins, and a twofold level lies 685 meV lower, which is the split-off energy.", "Without the coupling, the conduction edge isn't a threefold level that lies clear of the other bands, so it gets no split-off energy.", "Spins at the valence edge: the band's two branches lie within 1 meV of each other. At Γ the level is fourfold, or nearly, so no one linear coefficient describes it.", "Spins at the conduction edge: the band's two branches lie within 1 meV of each other. Near X they have no splitting that is linear in k, or one with a coefficient under 0.05 eV Å. The fit gives about 0.047, which is too small to be resolved here.", "The remaining notes are on the crystal's structure and ground state.", "The crystal lies 10 meV per atom above another structure of this formula, one from Alexandria in space group F-43m too but with its atoms arranged differently.", "Another structure of this formula, one from the Materials Project in space group P6_3mc, lies 6 meV per atom below the crystal."]}, "run_times": {"this_property": ["r²SCAN+SOC single point with band energies (3 atoms, 5×5×5 k-mesh, with a search for the band edges over many further k-points): 8 s on 4 vCPUs (AMD EPYC)."]}}